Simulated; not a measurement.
{"formula": "YInI6", "space_group": "C2", "property": "refractive index and optical absorption", "method": {"name": "r²SCAN with spin–orbit coupling, by independent particles, with the shift that would give HSE06's gap without the coupling, and without excitons, local fields or phonons", "program": "dft", "known_error": "In our tests it missed 15 measured gaps of compounds of Tl, Pb or Bi by 0.4 eV on average, mostly too low, and eight refractive indices were 4% too high."}, "notes": ["Each transition is smeared by 0.1 eV, which limits how well an onset is placed.", "Local fields would lower the index and the absorption most for light polarised perpendicular to its layers. In our tests on four layered semiconductors, that index less the one within the layers was 0.2 to 0.6 too high, so a large birefringence may be half the real one, and a small one many times too small or of the wrong sign.", "The onsets share the error of HSE06's gap. In our tests on 31 oxides and halides of Zn, Cd, Ga, In, Ge, Sn or Sb, HSE06's gap was nearly always narrower than the measured one, by 0.55 eV on average.", "The remaining notes are on the crystal's structure and ground state.", "The gap of a halide in r²SCAN+rVV10 is typically 25 to 35% too narrow, by our tests.", "With spin–orbit coupling a gap in r²SCAN+rVV10 is usually too narrow, so it needn't be nearer the real one than the gap without."], "values": {"refractive_index_at_long_wavelengths": 2.21, "electronic_permittivity": 4.88, "refractive_index_at_589_nm": 2.44, "refractive_index_at_589_nm_by_polarisation": {"nearly perpendicular to the ab plane": 2.35, "at 3° from a": 2.48, "along b": 2.48}, "birefringence_at_long_wavelengths": 0.059, "birefringence_at_589_nm": 0.136, "abbe_number": null, "onset_of_direct_absorption_at_1_per_μm_eV": 2.28, "onset_above_band_gap_eV": 0.12, "onset_of_direct_absorption_at_10_per_μm_eV": 2.78, "direct_absorption_at_589_nm_per_μm": 0, "efficiency_of_an_ideal_solar_cell_0.5_μm_thick_by_direct_absorption_percent": 15.6}, "structure": {"cell": {"a": 7.382, "b": 12.791, "c": 7.348, "beta": 109.2}, "sites": [["Y", "2a", 0, 0, 0], ["In", "2a", 0, 0.3328, 0], ["I", "4c", 0.2382, 0.1707, 0.2518], ["I", "4c", 0.2412, 0.3344, 0.7539], ["I", "4c", 0.2454, 0.4927, 0.2491]], "relaxed_in": "r²SCAN+rVV10", "starting_structure": "a calculated one from the Open Quantum Materials Database"}, "ground_state": {"method": "r²SCAN+rVV10", "program": "dft", "energy_above_hull_meV_per_atom": 14, "magnetic_order": "none"}, "notes_on_the_results": {"notes": ["Every transition is moved up by 0.52 eV, which without the coupling would make the least direct gap 2.53 eV, as in HSE06. The coupling narrows r²SCAN's least direct gap by 0.26 eV, to 1.75 eV, which the shift makes 2.27 eV. It narrows r²SCAN's band gap by 0.24 eV, and the same change turns the 2.40 eV in HSE06 into 2.16 eV.", "The polarisations' onsets lie close together: their spread, from where one reaches 1 per μm to where all do, is 0.04 eV.", "Up to 9 eV, the mean ε₂, smoothed by 0.1 eV, has peaks of 2.5 at 3.3 eV and 7.4 at 7.0 eV.", "The mean index rises by 0.2081 from 656 to 486 nm, for an Abbe number of 6.9, which doesn't count, since the crystal absorbs at or near those wavelengths.", "Sunlight (AM1.5G) offers 11.3 mA/cm² above the band gap of 2.16 eV, of which a film 500 nm thick on a mirror, with no reflection at its front, absorbs 9.1 by direct transitions. With only the radiative loss of a perfect absorber with that gap, a film's efficiency would be 15.6%.", "Without the coupling, by the same functional and shift, absorption would reach 1 per μm at 2.55 eV, which is 0.15 eV above its band gap of 2.40 eV; the index at 589 nm would be 2.37; a film's efficiency would be 10.8%."]}, "run_times": {"this_property": ["r²SCAN single point, 2 runs (8 atoms): 16 s (3×3×3 k-mesh) and 32 s (5×5×5 k-mesh) on 4 vCPUs (Intel Xeon).", "r²SCAN single point with band energies, 3 runs (8 atoms, 3×3×3 k-mesh): from 29 s (bands at 30 k-points) to 57 s (bands at 80 k-points) on 4 vCPUs (Intel Xeon), summing to 2.0 min.", "HSE06 single point with band energies (8 atoms, 3×3×3 k-mesh, bands at 8 k-points): 31 s on 16 vCPUs (Intel Xeon).", "r²SCAN+SOC single point with band energies (8 atoms, 3×3×3 k-mesh, with a search for the band edges over many further k-points): 18 s on 16 vCPUs (Intel Xeon).", "r²SCAN+SOC single point with independent-particle optics (8 atoms, 36 k-points, 972-point k-mesh for the optics, 246 bands): 20 min on 16 vCPUs (Intel Xeon).", "r²SCAN single point with independent-particle optics (8 atoms, 36 k-points, 972-point k-mesh for the optics, 123 bands): 2.2 min on 16 vCPUs (Intel Xeon).", "r²SCAN single point with independent-particle optics (8 atoms, 60 k-points, 30-point k-mesh for the optics, 123 bands, k·p interpolation between the k-points): 2.4 min on 4 vCPUs (Intel Xeon).", "Together these used 6.5 vCPU-hours."]}}